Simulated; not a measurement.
{"formula": "NdNi2Sn2", "space_group": "P4/nmm", "property": "surface energy and work function", "of": {"face": "(0 0 1)", "terminations": ["Nd, with Sn at 1.15 Å beneath it as cut", "Ni, with 2 Sn at 1.28 Å beneath it as cut"]}, "method": {"name": "r²SCAN on a slab", "program": "our DFT code", "known_error": "In our r²SCAN tests, work functions were 0.2 eV too low on average and up to 0.7 (37 faces of 16 crystals), and five elements' mean surface energies within 21% of measurement; compounds' are untested."}, "notes": ["The slab has no spin, so any moment that Ni would take up at the face is left out.", "The surface stress is rough: in our test on one face of a metal, it went from 0.8 to 1.9 N/m with the mesh and the thickness.", "The cut breaks 20.5 Nd–Ni (3.41 Å), 20.5 Nd–Sn (3.44 Å) and 5.1 Ni–Sn (2.51 Å) bonds per nm², for the two new faces together.", "The slab's two sides differ, so its energy and stress are their means, and any pair of numbers is in the order of the terminations.", "The slab is bare and stoichiometric. A learned potential (PET-OMat) chose its cut and starting positions, from which r²SCAN relaxed it, with its middle held. A reconstruction may have been missed, and no other thickness was tried.", "The values leave out spin–orbit coupling.", "The remaining notes are on the crystal's structure and ground state.", "Nd is calculated as trivalent, with its 4f electrons held in the core, so their moment and levels are left out. Its PAW file is pslibrary's, regenerated with an added f projector that was set by agreement with VASP.", "The ground state's values with spin–orbit coupling are our DFT code's without it, plus the changes that VASP finds in r²SCAN, since our DFT code can't add it with our PAW files that hold 4f electrons in the core."], "caution": "The crystal's structure or ground state is in some doubt; see the notes after the results.", "structure": {"origin_choice": 2, "cell": {"a": 4.417, "c": 10.113}, "sites": [["Nd", "2c", 0.25, 0.25, 0.2386], ["Ni", "2a", 0.75, 0.25, 0], ["Ni", "2c", 0.25, 0.25, 0.627], ["Sn", "2b", 0.75, 0.25, 0.5], ["Sn", "2c", 0.25, 0.25, 0.8749]], "relaxed_in": "r²SCAN", "starting_structure": "a calculated one from the Materials Project", "slab": {"atoms": 20, "thickness_A": 20.2, "surface_cell": {"a": 4.42, "b": 4.42, "gamma": 90.0}}}, "values": {"mean_surface_energy_J_per_m2": 1.29, "work_function_eV": [2.4, 4.43], "mean_tensile_surface_stress_averaged_over_directions_N_per_m": -0.2, "outer_atoms_move_out_from_slab_middle_A": [{"Nd": -0.4}, {"Ni": -0.07}]}, "ground_state": {"method": "r²SCAN", "program": "our DFT code", "energy_above_hull_meV_per_atom": 0, "magnetic_order_without_4f_moments": "none"}, "notes_on_the_results": {"notes": ["The remaining notes are on the crystal's structure and ground state.", "Learned potentials relaxed some other structures of this formula and put them higher, and DFT didn't calculate them, so one may still be lower."]}, "run_times": {"this_property": ["The learned potential PET-OMat, first guess at the structure, which DFT may not use (10 atoms): 8 s on 4 vCPUs (AMD EPYC).", "The learned potential PET-OMat, screening and relaxations of candidate slabs, 3 runs (at most 112 atoms): from 70 s (1 face) to 8.9 min (13 faces) on 16 vCPUs (AMD EPYC), summing to 12 min.", "Our DFT code, r²SCAN relaxation in a fixed cell, 3 runs (cell with vacuum): from 25 s (20 atoms, 81 k-points, 4 steps) to 55 s (30 atoms, 36 k-points, 5 steps) on 16 vCPUs (AMD EPYC), summing to 1.9 min.", "Our DFT code, r²SCAN single point, 6 runs: from 12 s (10 atoms, 1,183 k-points) to 49 s (30 atoms, 78 k-points, cell with vacuum) on 16 vCPUs (AMD EPYC), summing to 2.9 min.", "Together these used 4.4 vCPU-hours.", "These runs were for 3 cuts of its faces together."]}}